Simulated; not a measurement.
{"formula": "GaS", "space_group": "P6_3/mmc", "property": "the electronic and static permittivities, Born charges and optical vibrations at Γ", "method": {"name": "the dielectric response, starting from the crystal as relaxed in B3LYP", "program": "our DFT code", "run_in": "B3LYP", "by_quantity": ["birefringence: B3LYP, of the electrons alone, at long wavelengths; in size", "refractive index: B3LYP, of the electrons alone, at long wavelengths"], "in_general": "Perturbation theory gives the electronic permittivity and, except in most magnets, the Born charges. Where it can't take the ground state's functional, another stands in. Harmonic vibrations give the ions' part. Against measurements, r²SCAN's electronic permittivity was typically 5% off (HSE06's 2%), at worst 31% high or 66% low, and the top frequency 3%. Across 120 crystals, r²SCAN's static permittivity was typically 4% off below 20, and 21% above. Our DFT code gives the electrons' response and force constants. A repeat uses VASP. Our own scripts take slopes where runs give only forces or Berry phases, impose symmetry and sum rules, find the modes, and apply Gonze and Lee's formulas.", "caveats": ["Our DFT code calculated the response to a field and the vibrations at Γ by perturbation theory in B3LYP, for the relaxed crystal. The force constants come from a coarser k-mesh than usual, and are corrected by the change that r²SCAN shows between the two. The field's k-mesh was a little too coarse. So the response is corrected by two thirds of the change that r²SCAN shows from that mesh to a converged one, since HSE06's electronic permittivity changed by about that share in our tests."]}, "caution": "Some of these results are doubtful; see the notes after them.", "values": {"electronic_permittivity": 3.81, "static_permittivity": 5.5, "refractive_index": 1.952, "birefringence": 0.647, "lowest_optical_vibration_at_Γ_in_cm⁻¹": 0, "highest_vibration_at_Γ_without_the_longitudinal_shift_in_cm⁻¹": 349, "highest_vibration_at_Γ_with_the_longitudinal_shift_in_cm⁻¹": 349}, "structure": {"cell": {"a": 3.673, "c": 22.362}, "sites": [["Ga", "4f", "1/3", "2/3", 0.1945], ["S", "4f", "1/3", "2/3", 0.6476]], "relaxed_in": "B3LYP", "starting_structure": "a measured one from the Crystallography Open Database"}, "notes_on_the_results": {"notes": ["Our DFT code calculated the response to a field and the vibrations at Γ by perturbation theory in B3LYP, for the relaxed crystal. The force constants come from a coarser k-mesh than usual, and are corrected by the change that r²SCAN shows between the two. The field's k-mesh was a little too coarse. So the response is corrected by two thirds of the change that r²SCAN shows from that mesh to a converged one, since HSE06's electronic permittivity changed by about that share in our tests. Uncorrected, its mean is 3.75.", "Electronic permittivity ε∞, with the ions held: 4.60 in the plane of a and b and 2.24 along c, with a mean of 3.81. Well below the gap and above the vibrations, the mean gives a refractive index of 1.952, and the birefringence is 0.647, with the lower index for a field along c.", "Born charges in e, as means over directions: Ga +1.75 (principal values +0.49, +2.38 and +2.38), S −1.75 (principal values −2.38, −2.38 and −0.49).", "Static permittivity, with the ions free and the cell held: 7.12 in the plane of a and b and 2.32 along c, with a mean of 5.52. Of the 1.71 that the ions add to the mean, 1.68 comes from the vibration at 277 cm⁻¹ (kinetic energy 69% S and 31% Ga). The polar vibrations' mean frequency, weighted by what each adds and taken over inverse squares, is 278 cm⁻¹.", "Optical vibrations at Γ, without the longitudinal shift, in cm⁻¹: 0 (×2), 3, 75 (×4), 173, 173, 272 (×2), 272 (×2), 277 (×2), 277* (×2), 318*, 324, 349, 349. Those marked * are infrared-active. The lowest one's kinetic energy is 69% Ga and 31% S, and the highest one's 54% Ga and 46% S. With the field that a long polar wave brings, the polar vibrations reach 345 cm⁻¹ at most, so the highest frequency is still the 349 of one that isn't polar.", "The lowest frequency is too near zero to tell whether the crystal would distort, since for such a vibration a real one under 20 cm⁻¹ can't be told from an imaginary one."], "on_the_method": {"caveats": ["The lowest frequency is too near zero to tell whether the crystal would distort, since for such a vibration a real one under 20 cm⁻¹ can't be told from an imaginary one.", "Its layers, chains or molecules are all but unbound in this functional, so its volume probably depends on where the relaxation stopped."]}}, "run_times": {"this_calculation": ["Our DFT code, B3LYP DFPT Γ-point phonons with their ground state (8 atoms, 36 k-points): 1.9 min on 32 vCPUs (AMD EPYC).", "Our DFT code, r²SCAN DFPT Γ-point phonons with their ground state (8 atoms, 36 k-points): 53 s on 4 vCPUs (Intel Xeon).", "Our DFT code, r²SCAN DFPT Γ-point phonons with their ground state (8 atoms, 128 k-points): 1.7 min on 16 vCPUs (Intel Xeon).", "Our DFT code, B3LYP single point (8 atoms, 25 k-points): 39 s on 16 vCPUs (Intel Xeon).", "Our DFT code, B3LYP DFPT permittivity and Born charges with their ground state (8 atoms, 25 k-points): 87 s on 16 vCPUs (Intel Xeon).", "Our DFT code, r²SCAN DFPT permittivity and Born charges with their ground state (8 atoms, 25 k-points): 22 s on 4 vCPUs (AMD EPYC).", "Our DFT code, r²SCAN DFPT permittivity and Born charges with their ground state (8 atoms, 128 k-points, 128-point k-mesh for the field's response in a reduced basis): 87 s on 16 vCPUs (AMD EPYC).", "Together these used 2.5 vCPU-hours."]}}